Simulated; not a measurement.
{"formula": "GaCrF5", "space_group": "C2/c", "property": "relaxed structure and formation energy", "method": {"name": "r²SCAN+U (U = 1 eV on Cr)", "program": "dft", "known_error": "On oxides and halides with a U in our tests, it missed measured formation enthalpies by 0.03 eV per atom and volumes by 1% on average. Its competing phases and elements may have used any of our builds. Put on one zero, their energies agreed within 0.13 meV per atom in nine of ten, but about one magnetic run in fifty ended in another state."}, "notes": ["A learned potential took the relaxation's first steps, and DFT finished it. No distortion of lower symmetry was looked for, except any that an order of spins or orbitals brings, so the crystal may be unstable against one.", "The hull is built from a list of measured and predicted phases of these elements, in the same method. Most of those were relaxed by a learned potential and then loosely by DFT, which in a few left the potential's cell as it was.", "The energies of the metals with a U, and of O₂, F₂ and Cl₂, each have a shift that is fitted to measured formation enthalpies.", "In our tests on fluorides of Cr and Co, the method favoured the metal's higher valence by about 0.2 eV per metal atom, which bears on the energy above the hull.", "A label such as F1 counts that element's sites, in the structure's order.", "The formation energy is relative to α-Ga, Cr's fitted energy and F₂'s fitted energy.", "In our tests on five chlorides and bromides, the gap in r²SCAN with a U was up to 1.5 eV too narrow. We have tested no fluoride, whose gap may be several eV too narrow.", "r²SCAN+U can choose the wrong magnetic order, or give one to a crystal that really has none."], "caution": "Some of these results are doubtful; see the notes after them.", "structure": {"cell": {"a": 8.5, "b": 6.272, "c": 7.484, "beta": 116.08}, "sites": [["Ga", "4a", 0, 0, 0], ["Cr", "4e", 0, 0.4842, 0.25], ["F", "4e", 0, 0.0324, 0.25], ["F", "8f", 0.008, 0.2992, 0.9898], ["F", "8f", 0.2453, 0.0146, 0.6236]], "relaxed_in": "r²SCAN+U (U = 1 eV on Cr)", "before_relaxation": {"source": "a calculated one from the Alexandria database", "space_group": "C2/c", "cell": {"a": 8.634, "b": 6.371, "c": 7.582, "beta": 115.99}, "sites": [["Ga", "4a", 0, 0, 0], ["Cr", "4e", 0, 0.4752, 0.25], ["F", "4e", 0, 0.0581, 0.25], ["F", "8f", 0.0123, 0.2973, 0.9804], ["F", "8f", 0.2438, 0.0222, 0.6251]]}}, "values": {"formation_energy_eV_per_atom": -2.792, "energy_above_hull_meV_per_atom": 60, "band_gap_eV": 1.85, "gap_is_direct": false, "least_direct_gap_eV": 1.86, "density_g_per_cm3": 4.02, "volume_Å3_per_atom": 12.8, "magnetic_order": "antiferromagnetic", "kind_of_order_is_decided_in_this_method": true, "net_moment_μB_per_formula_unit": 0.0, "dimensions_of_bonding": 3, "is_polar": false, "nearest_neighbours_Å": {"Ga–F": 1.87, "Cr–F": 1.94}, "neighbours": {"Ga": "6 F (2 at 1.87 and 4 at 1.88 Å) [GaF₆ octahedron]", "Cr": "6 F (2 at 1.94, 2 at 2.23 and 2 at 2.29 Å, the nearest two 180° apart) [1 more F at 2.83 Å]", "F1": "2 Ga at 1.88 Å (168° apart)", "F2": "1 Ga at 1.88 Å and 2 Cr at 2.23 and 2.29 Å", "F3": "1 Ga at 1.87 Å and 1 Cr at 1.94 Å (Ga–F–Cr 177°)"}, "shortest_distances_of_other_pairs_Å": {"Ga–Cr": 3.57, "Ga–Ga": 3.74, "Cr–Cr": 3.75}, "lowest_mixture_of_other_formulas": [{"formula": "CrF3", "space_group": "R-3c", "share_of_atoms": 0.571, "formation_energy_eV_per_atom": -3.044, "structure_is_from": "the Materials Project"}, {"formula": "GaF3", "space_group": "R-3c", "share_of_atoms": 0.381, "formation_energy_eV_per_atom": -2.918, "structure_is_from": "the Materials Project"}, {"formula": "Ga", "share_of_atoms": 0.048}], "energy_above_that_mixture_meV_per_atom": 60}, "notes_on_the_results": {"notes": ["Through its 6 F, Ga shares corners with 2 Ga (Ga–F–Ga 168°) and 6 Cr. Through its 6 F, Cr shares edges with 2 Cr, and corners with 6 Ga.", "Another structure of this formula, one built by analogy in space group Immm, is level with the crystal, and has nearly the same volume.", "Occupations of the d shells' natural orbitals, out of 1 for each spin, with U = 1 eV on Cr: Cr, majority 0.99, 0.98 × 3, 0.15 and minority 0.11, 0.06, 0.04 × 2, 0.02.", "The electrons with a U may settle in several states, and this is the lowest that a search found in this cell.", "The band gap is indirect, from the zone-boundary point k = (1, 0, −0.5) to the zone-boundary point k = (1, 0, 0). The least direct gap lies at the zone-boundary point k = (1, 0, 0). Here k is in the reciprocal axes of the conventional cell."]}, "run_times": {"relaxation_and_ground_state": ["The learned potential PET-OMat, first guess at the structure, which DFT may not use (14 atoms): 10 s on 4 vCPUs (AMD EPYC).", "r²SCAN+U single point, 12 runs (spin-polarised): from 10 s (14 atoms, 45 k-points, light settings) to 18 s (28 atoms, 24 k-points, light settings) on 4 vCPUs (AMD EPYC), summing to 2.7 min.", "r²SCAN+U single point, 8 runs (spin-polarised): from 7 s (28 atoms, 24 k-points, light settings) to 23 s (14 atoms, 245 k-points) on 16 vCPUs (AMD EPYC), summing to 92 s.", "r²SCAN+U search for the lowest filling of the orbitals, 2 runs (14 atoms, 16 k-points, spin-polarised, light settings): 12 to 18 s each on 4 vCPUs (AMD EPYC).", "r²SCAN+U relaxation (14 atoms, 63 k-points, spin-polarised, 8 steps): 16 s on 16 vCPUs (AMD EPYC).", "r²SCAN+U single point with band energies, 3 runs (14 atoms, 245 k-points, spin-polarised): from 17 s (bands at 19 k-points) to 28 s (bands at 122 k-points) on 16 vCPUs (AMD EPYC), summing to 72 s.", "Together these used 62 vCPU-minutes."]}}